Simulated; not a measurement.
{"formula": "C12H8Cl2N2O5", "space_group": "Cc", "property": "relaxed structure and formation energy", "method": {"name": "r²SCAN+rVV10", "program": "dft", "known_error": "On molecular and organic crystals with hydrogen in our tests, none with a Hubbard U, it put 14 formation energies 0.1 eV per atom below their measured enthalpies, and made volumes 5% too small, on average. Its competing phases and elements may have used any of our builds. Put on one zero, their energies agreed within 0.13 meV per atom in nine of ten, but about one magnetic run in fifty ended in another state."}, "notes": ["The hull is built from a list of measured and predicted phases of these elements, in the same method. Most of those were relaxed by a learned potential and then loosely by DFT, which in a few left the potential's cell as it was.", "The formation energy leaves out zero-point energy, which matters with so much hydrogen, and in our tests those of compounds rich in N–H bonds lay 0.06 to 0.19 eV per atom below their measured enthalpies.", "The cohesive energy is relative to free atoms, and not to free molecules.", "An organic compound can lie far above the hull and still keep, since its bonds change only over high barriers.", "The groups are judged by their atoms' distances, and leave out bonds to metals.", "A label such as C1 counts that element's sites, in the structure's order.", "The formation energy is relative to graphite, H₂ molecules, O₂ molecules, N₂ molecules and Cl₂ molecules.", "Our list of phases has no other structure of this formula, so none was compared."], "caution": "Some of these results are doubtful; see the notes after them.", "values": {"formation_energy_eV_per_atom": -0.361, "energy_above_hull_meV_per_atom": 289, "cohesive_energy_eV_per_atom": 5.11, "band_gap_eV": 1.4, "gap_is_direct": true, "least_direct_gap_eV": 1.4, "density_g_per_cm3": 1.85, "volume_Å3_per_atom": 10.27, "magnetic_order": "none", "covalent_groups_of_non_metals_per_formula_unit": {"C6HCl2O4": 1, "C6H7N2O": 1}, "dimensions_of_bonding": 0, "is_polar": true, "nearest_neighbours_Å": {"H–O": 0.99, "H–N": 1.01, "C–H": 1.08, "C–O": 1.23, "C–C": 1.36, "C–Cl": 1.72}, "neighbours": {"C1, C4, C8 and C10": "1 O at 1.23 to 1.31 Å and 2 C at 1.36 to 1.55 Å", "C2 and C11": "1 H at 1.08 to 1.09 Å, 1 N at 1.34 Å and 1 C at 1.38 Å (N–C–C 119 to 120°)", "C3 and C6": "1 H at 1.08 Å and 2 C at 1.38 to 1.40 Å (C–C–C 119°)", "C5 and C12": "2 C at 1.36 to 1.44 Å (121 to 124° apart) and 1 Cl at 1.72 to 1.73 Å", "C7": "3 C (1 at 1.39, 1 at 1.40 and 1 at 1.50 Å)", "C9": "1 O at 1.24 Å, 1 N at 1.32 Å (O–C–N 124°) and 1 C at 1.50 Å", "H1, H2, H3 and H7": "1 C at 1.08 to 1.09 Å", "H4 and H6": "1 N at 1.01 to 1.02 Å, facing 1 O at 1.91 to 1.96 Å (N–H···O 161°)", "H5": "1 O at 0.99 Å, facing 1 O at 1.81 Å (O–H···O 146°)", "H8": "1 N at 1.04 Å, facing 1 O at 1.66 Å (N–H···O 172°)", "O1, O3, O4 and O5": "1 C at 1.23 to 1.24 Å", "O2": "1 H at 0.99 Å and 1 C at 1.31 Å", "N1": "2 H at 1.01 and 1.02 Å (117° apart) and 1 C at 1.32 Å", "N2": "1 H at 1.04 Å and 2 C at 1.34 Å (C–N–C 123°)", "Cl1 and Cl2": "1 C at 1.72 to 1.73 Å"}, "lowest_mixture_of_other_formulas": [{"formula": "NH4Cl", "space_group": "P-43m", "share_of_atoms": 0.414, "formation_energy_eV_per_atom": -0.706, "structure_is_from": "the Materials Project"}, {"formula": "C", "share_of_atoms": 0.328}, {"formula": "CO2", "space_group": "Pa-3", "share_of_atoms": 0.259, "formation_energy_eV_per_atom": -1.384, "structure_is_from": "the Materials Project"}], "energy_above_that_mixture_meV_per_atom": 289}, "structure": {"cell": {"a": 12.811, "b": 13.451, "c": 6.915, "beta": 90.69}, "sites": [["C", "4a", 0, 0.0895, 0], ["C", "4a", 0.0328, 0.2112, 0.5833], ["C", "4a", 0.0458, 0.4097, 0.68], ["C", "4a", 0.0714, 0.2765, 0.1603], ["C", "4a", 0.1057, 0.0997, 0.0684], ["C", "4a", 0.1242, 0.2473, 0.6626], ["C", "4a", 0.131, 0.3475, 0.7133], ["C", "4a", 0.1396, 0.1853, 0.1529], ["C", "4a", 0.2305, 0.3812, 0.8104], ["C", "4a", 0.4269, 0.3187, 0.5068], ["C", "4a", 0.4555, 0.1304, 0.101], ["C", "4a", 0.4682, 0.2318, 0.5901], ["H", "4a", 0.0205, 0.1345, 0.5394], ["H", "4a", 0.047, 0.4881, 0.7159], ["H", "4a", 0.1904, 0.199, 0.687], ["H", "4a", 0.2021, 0.4703, 0.2573], ["H", "4a", 0.2472, 0.257, 0.2921], ["H", "4a", 0.3193, 0.4974, 0.3737], ["H", "4a", 0.3852, 0.088, 0.0742], ["H", "4a", 0.3839, 0.2576, 0.9968], ["O", "4a", 0.1126, 0.3528, 0.229], ["O", "4a", 0.2334, 0.192, 0.2288], ["O", "4a", 0.288, 0.3167, 0.8825], ["O", "4a", 0.3385, 0.3301, 0.4345], ["O", "4a", 0.4645, 0.4885, 0.4348], ["N", "4a", 0.2502, 0.4779, 0.8158], ["N", "4a", 0.4514, 0.2271, 0.0568], ["Cl", "4a", 0.1878, -0.0007, 0.0463], ["Cl", "4a", 0.3902, 0.127, 0.6034]], "relaxed_in": "r²SCAN+rVV10", "before_relaxation": {"source": "a measured one from the Crystallography Open Database", "space_group": "Cc", "cell": {"a": 12.948, "b": 13.499, "c": 7.073, "beta": 92.01}, "sites": [["C", "4a", 0, 0.0903, 0], ["C", "4a", 0.032, 0.2108, 0.5838], ["C", "4a", 0.0434, 0.4085, 0.6846], ["C", "4a", 0.0706, 0.2762, 0.1621], ["C", "4a", 0.1059, 0.1007, 0.0706], ["C", "4a", 0.1229, 0.2476, 0.6633], ["C", "4a", 0.1287, 0.3472, 0.7156], ["C", "4a", 0.1394, 0.1855, 0.1538], ["C", "4a", 0.229, 0.3816, 0.8117], ["C", "4a", 0.4267, 0.319, 0.5069], ["C", "4a", 0.4534, 0.1318, 0.1052], ["C", "4a", 0.468, 0.2326, 0.5911], ["H", "4a", 0.027, 0.1432, 0.5473], ["H", "4a", 0.0467, 0.4768, 0.7173], ["H", "4a", 0.1812, 0.2054, 0.6823], ["H", "4a", 0.207, 0.482, 0.2701], ["H", "4a", 0.245, 0.253, 0.2781], ["H", "4a", 0.309, 0.497, 0.3711], ["H", "4a", 0.3942, 0.0912, 0.084], ["H", "4a", 0.394, 0.2538, 0.9931], ["O", "4a", 0.1111, 0.3522, 0.2321], ["O", "4a", 0.234, 0.1933, 0.2295], ["O", "4a", 0.2875, 0.3178, 0.8815], ["O", "4a", 0.3385, 0.331, 0.4352], ["O", "4a", 0.466, 0.4877, 0.434], ["N", "4a", 0.2473, 0.4779, 0.8171], ["N", "4a", 0.4499, 0.228, 0.0584], ["Cl", "4a", 0.1875, 0.001, 0.0481], ["Cl", "4a", 0.3897, 0.1287, 0.6044]]}}, "measured": ["Measured at 100 K: a = 12.948 Å, b = 13.499 Å, c = 7.073 Å and β = 92.01° (Gotoh et al., Acta Crystallographica C, 2009; COD 2017134). The relaxed volume is 3.6% smaller. In the measured cell, the relaxed fractional coordinates put every atom but H within 0.04 Å of its measured place, and every H within 0.20 Å. A measured place of H is often rough, above all where it was found with X-rays, which hardly see H and put it too near the atom that it is bonded to."], "notes_on_the_results": {"notes": ["DFT reaches this structure both by itself and after a learned potential has taken the relaxation's first steps. No distortion of lower symmetry was looked for, except any that an order of spins or orbitals brings, so the crystal may be unstable against one.", "The strongest bonds, judged by their lengths, form separate C₆H₇ON₂ and C₆HO₄Cl₂ groups, and the shortest contact between those is H–O at 1.66 Å. That joins two of one kind of part, and not parts of different kinds. Between atoms other than H it is O–N at 2.69 Å.", "No moments survive from a start with parallel spins.", "The band gap is direct, at the zone-boundary point k = (0.5, 0.5, −0.5). Here k is in the reciprocal axes of the conventional cell.", "In our tests on crystals of molecules, so narrow a gap in r²SCAN+rVV10 was typically 25 to 40% narrower than HSE06's, which may itself be too narrow."]}, "run_times": {"relaxation_and_ground_state": ["The learned potential PET-MAD, first guess at the structure, which DFT may not use (58 atoms): 29 s on 4 vCPUs (Intel Xeon).", "r²SCAN+rVV10 single point, 2 runs (58 atoms, 16 k-points, spin-polarised): 15 to 29 s each on 16 vCPUs.", "r²SCAN+rVV10 relaxation, 4 runs (58 atoms): from 21 s (16 k-points, 2 steps) to 80 s (16 k-points, 14 steps) on 16 vCPUs (Intel Xeon), summing to 2.9 min.", "r²SCAN+rVV10 single point with band energies, 2 runs (58 atoms, 16 k-points): 30 s (bands at 37 k-points) and 2.0 min (bands at 60 k-points) on 16 vCPUs (Intel Xeon).", "Together these used 1.7 vCPU-hours."]}}